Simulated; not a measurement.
{"formula": "SrCa2PdPt6B2", "space_group": "R-3m", "property": "optical response and colour of a metal", "method": {"name": "r²SCAN", "program": "dft", "known_error": "In our tests on 21 metals, its reflectance near 633 nm missed the measured one by 4 percentage points in the median, but by 19 to 28 in copper, TiN and AuAl₂, and in an earlier test by 38 in VN."}, "notes": ["The spectrum is that of independent particles, without local fields or spin–orbit coupling. The free electrons' damping isn't calculated, but taken as 0.1 eV. The transitions between bands are smeared by 0.1 eV, and their lifetimes, which would smooth peaks and dips, are left out.", "A reflectance is a flat surface's at normal incidence, and the colour is that of its mirror reflection in daylight. They and ε are means over polarisations. The film is free-standing and has that mean ε, and the sunlight is AM1.5G. The sphere is far smaller than the wavelength, and a value for a range is a mean over photon energy.", "The lowest plasmon is taken as the first energy at which ε₁ rises through zero with an ε₂ under 2, or under 5 if that zero is sharp. The strongest peak of energy loss can lie far higher. Over 8 eV ε₁ often grazes zero, so the plasmon can be many eV wide, and another zero could have counted. Its energy hasn't been tested against measurement."], "values": {"unscreened_plasma_energy_of_free_electrons_eV": 3.09, "least_unscreened_plasma_energy_over_polarisations_eV": 2.68, "polarisation_of_plasmon_and_onset": "along c", "lowest_plasmon_eV": 20.79, "interband_onset_eV": null, "reflectance_percent": {"450 nm": 50, "550 nm": 55, "633 nm": 62, "650 nm": 63}, "permittivity_at_633_nm": {"ε1": -7.4, "ε2": 17}, "interband_ε2": {"0.5 eV": 47, "0.75 eV": 42, "1 eV": 48, "1.25 eV": 44, "1.5 eV": 36, "2 eV": 16, "3 eV": 9.9, "5 eV": 5.7}, "plasmonic_quality_−ε1/ε2_at_633_nm": 0.45, "colour_CIELAB": {"L*": 80, "a*": 3, "b*": 6, "C*": 6}, "sunlight_absorbed_by_an_opaque_piece_percent": 39, "daylight_through_a_10_nm_film_percent": 30, "width_of_hyperbolic_range_eV": 0.0, "absorption_of_a_small_sphere_in_water_um2_per_um3": {"400 to 700 nm": 20, "700 to 1350 nm": 3.8}, "mean_interband_ε2_from_800_to_2500_nm": 43}, "structure": {"cell": {"a": 5.544, "c": 22.733}, "sites": [["Sr", "3a", 0, 0, 0], ["Ca", "6c", 0, 0, 0.1449], ["Pd", "3b", 0, 0, 0.5], ["Pt", "18h", 0.1662, 0.8338, 0.3998], ["B", "6c", 0, 0, 0.3319]], "relaxed_in": "r²SCAN", "starting_structure": "a calculated one from the Open Quantum Materials Database"}, "ground_state": {"method": "r²SCAN", "program": "dft", "energy_above_hull_meV_per_atom": 15, "magnetic_order": "none"}, "notes_on_the_results": {"notes": ["The free electrons' plasma energy is 3.09 eV (2.7 across c and 3.8 along c). The plasmon is given for light polarised along c, where the crystal conducts best. That polarisation's ε₁ first rises through zero at 0.79 eV, but with an ε₂ of 49 that is too damped to count as a plasmon. The lowest zero that is sharp, or has little loss, is the plasmon at 20.79 eV.", "For light polarised along c, the ε₂ of the transitions between bands is already over 1 at 0.3 eV, the lowest energy that is looked at, so no onset is given. A clear window, in which it stays under 1 just above the plasmon, is looked for only where the plasmon lies under 5 eV.", "At 633 nm, by axis, ε is −4.3 + 18i across c and −14 + 13i along c. Depending on the polarisation, it reflects 57% across c and 72% along c, a contrast of 15 points.", "The absorption of a small sphere of it in water has no strong, clear peak between 0.5 and 5 eV, but rises to 66 μm² per μm³ by 5 eV. The sphere's plasmon needs ε₁ near −3.5 and a small ε₂.", "From 4.35 eV to 4.94 eV, ε₁ is negative for one polarisation and positive for another, and that is the widest of several such stretches. But to count as hyperbolic it has to be larger in size than ε₂ in both, and no such range is 0.05 eV wide. Within that stretch it comes nearest at 4.64 eV, where ε is 0.76 + 6.5i across c and −0.85 + 4.8i along c."]}, "run_times": {"this_property": ["r²SCAN single point with independent-particle optics (12 atoms, 320 k-points, 193 bands, k·p interpolation between the k-points): 2.5 min on 4 vCPUs (AMD EPYC)."]}}